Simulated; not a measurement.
{"formula": "MoFeGe", "space_group": "F-43m", "property": "Pockels effect", "method": {"name": "r²SCAN perturbation theory for χ⁽²⁾, the Raman tensors, the Born charges and the vibrations at Γ, in a clamped cell at 0 K and at low optical frequency", "program": "The DFT code, with our own scripts for combining those by Veithen, Gonze and Ghosez's formula", "known_error": "The error of these figures isn't known, since our tests against measurement counted no such run."}, "notes": ["A direction in square brackets is a lattice vector's.", "The remaining notes are on the crystal's structure and ground state.", "r²SCAN puts the magnetic metals Cr, Fe and Co too low in energy beside many of their compounds, so one that has been made can seem unstable, most of all where that element is among its competing phases.", "In an intermetallic compound, boride, carbide or silicide of a transition metal, the gap in r²SCAN can be too wide as well as too narrow."], "values": {"largest_r_pm_per_V": null, "largest_n3r_pm_per_V": null, "largest_n3r_over_the_permittivity_along_the_field_pm_per_V": null}, "structure": {"cell": {"a": 5.581}, "sites": [["Mo", "4a", 0, 0, 0], ["Fe", "4c", 0.25, 0.25, 0.25], ["Ge", "4b", 0.5, 0.5, 0.5]], "relaxed_in": "r²SCAN", "starting_structure": "a calculated one from the Alexandria database"}, "ground_state": {"method": "r²SCAN", "program": "dft", "energy_above_hull_meV_per_atom": 70, "magnetic_order": "none"}, "notes_on_the_results": {"notes": ["This run failed a check, so its figures are only in these notes, as calculated, and aren't given as values. In r²SCAN the gap is only 0.05 eV, under our limit of 0.3 eV, below which a response of third order may be far off. In r²SCAN the gap is only 0.05 eV, under our limit of 0.1 eV, below which the response to a field may not be converged.", "The electrons' response keeps r²SCAN's own gap, which is about 0.0 eV on its k-mesh, though a mesh can miss the band edges. The cell is clamped, as above its acoustic resonances, so the part that a piezoelectric strain adds is left out.", "r in pm/V, with its electrons' and its ions' parts in brackets, and x, y and z along a, b and c: r₄₁ = −1.34 (−0.71, −0.63), and symmetry gives the rest.", "The largest coefficient for any polarisation of the light and direction of the field is 1.55 pm/V, for light polarised along [111] and a field along [111]. The clamped permittivity along that field is 60.4.", "Of that coefficient, taken as positive, the electrons give +0.82 pm/V and the ions +0.73. The ions' largest parts come from the vibrations at 221 cm⁻¹ (+0.55 pm/V, with its kinetic energy 49% on Mo and 49% on Ge) and 297 cm⁻¹ (+0.18 pm/V, with 74% on Fe and 19% on Ge).", "The electrons' refractive index n at low frequency is 5.685. A field E changes the refractive index n by −n³rE/2.", "The product n³r reaches 285 pm/V, for about the same light and field as r.", "The ratio of n³r to the clamped permittivity along the field reaches 4.72 pm/V, for about the same light and field as r."]}, "run_times": {"this_property": ["r²SCAN DFPT Raman tensors and χ⁽²⁾ with their ground state (3 atoms, 6×6×6 k-mesh, 14×14×14 k-mesh for the density and further k-points of its own for the field's response): 68 s on 16 vCPUs (Intel Xeon).", "r²SCAN DFPT Γ-point phonons, permittivity and Born charges with their ground state (3 atoms, 8×8×8 k-mesh, 11×11×11 k-mesh for the density and further k-points of its own for the field's response): 20 s on 4 vCPUs (AMD EPYC).", "Together these used 19 vCPU-minutes."]}}